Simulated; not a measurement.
{"formula": "K3Fe(CN)6", "space_group": "P2_1/c", "property": "relaxed structure and formation energy", "method": {"name": "r²SCAN", "program": "dft", "known_error": "On compounds other than oxides and halides in our tests, it missed measured formation enthalpies by 0.06 eV per atom and volumes by 1.6% on average. Its competing phases and elements may have used any of our builds. Put on one zero, their energies agreed within 0.13 meV per atom in nine of ten, but about one magnetic run in fifty ended in another state."}, "notes": ["The hull is built from a list of measured and predicted phases of these elements, in the same method. Most of those were relaxed by a learned potential and then loosely by DFT, which in a few left the potential's cell as it was.", "In our tests the cohesive energies of 22 transition metals missed by 0.4 eV per atom on average, and a compound carries its elements' errors in proportion.", "A label such as K1 counts that element's sites, in the structure's order.", "r²SCAN can choose the wrong magnetic order, or give one to a crystal that really has none."], "caution": "Some of these results are doubtful; see the notes after them.", "values": {"formation_energy_eV_per_atom": -0.183, "energy_above_hull_meV_per_atom": 118, "cohesive_energy_eV_per_atom": 5.29, "band_gap_eV": 1.0, "gap_is_direct": true, "least_direct_gap_eV": 1.0, "density_g_per_cm3": 1.88, "volume_Å3_per_atom": 18.16, "magnetic_order": "antiferromagnetic", "kind_of_order_is_decided_in_this_method": false, "net_moment_μB_per_formula_unit": 0.0, "dimensions_of_bonding": 3, "is_polar": false, "nearest_neighbours_Å": {"C–N": 1.16, "Fe–C": 1.91, "K–N": 2.77}, "neighbours": {"K1": "6 N at 2.77 to 3.03 Å and 4 C (1 at 3.09, 1 at 3.13 and 2 at 3.15 Å) [2 more C at 3.56 to 3.58 Å]", "K2": "7 N at 2.86 to 3.41 Å and 4 C at 3.30 to 3.45 Å [1 more C at 3.64 Å]", "K3": "7 N at 2.87 to 3.22 Å", "Fe": "6 C (1 at 1.91 and 5 at 1.92 Å) [FeC₆ octahedron, angles 87 to 93°]", "C1": "1 N at 1.17 Å, 1 Fe at 1.92 Å (N–C–Fe 177°) and 2 K at 3.15 and 3.30 Å", "C2, C3 and C5": "1 N at 1.16 Å and 1 Fe at 1.91 to 1.92 Å (N–C–Fe 176 to 179°)", "C4 and C6": "1 N at 1.16 to 1.17 Å, 1 Fe at 1.92 Å (N–C–Fe 178 to 179°) and 1 K at 3.09 to 3.15 Å", "N1 and N6": "1 C at 1.17 Å and 4 K at 2.87 to 3.41 Å", "N2, N3, N4 and N5": "1 C at 1.16 Å and 3 K at 2.77 to 3.18 Å"}, "lowest_mixture_of_other_formulas": [{"formula": "KC2N3", "space_group": "P2_1/c", "share_of_atoms": 0.375, "formation_energy_eV_per_atom": -0.256, "structure_is_from": "the Materials Project"}, {"formula": "K2CN2", "space_group": "C2/m", "share_of_atoms": 0.312, "formation_energy_eV_per_atom": -0.598, "structure_is_from": "the Materials Project"}, {"formula": "C", "share_of_atoms": 0.188}, {"formula": "FeN", "space_group": "F-43m", "share_of_atoms": 0.125, "formation_energy_eV_per_atom": -0.15, "structure_is_from": "the Materials Project"}], "energy_above_that_mixture_meV_per_atom": 118}, "measured": ["The calculation began from the structure of COD 1529926 (Figgis et al., Australian Journal of Chemistry 31, 1195, 1978).", "Measured on K3Fe(CN)6 (monoclinic, P21/c): density 1.89 g/cm³.", "Measured on K3Fe(CN)6 (monoclinic, P21/c): density 1.85 g/cm³.", "Measured on K3Fe(CN)6 (phase not stated): formation enthalpy -249.8 kJ/mol (298 K).", "Measured on K3Fe(CN)6 (phase not stated): formation enthalpy -249.8 kJ/mol, or -0.1618 eV/atom (298 K).", "Measured on K3FeC6N6 (Pbcn): volume 18.28 Å³/atom (diffraction)."], "structure": {"cell": {"a": 8.266, "b": 13.526, "c": 13.213, "beta": 128.1}, "sites": [["K", "4e", 0.1098, 0.2421, 0.4829], ["K", "4e", 0.1351, 0.0007, 0.7608], ["K", "4e", 0.336, 0.5007, 0.7121], ["Fe", "4e", 0.3922, 0.7459, 0.016], ["C", "4e", 0.1761, 0.6621, 0.4619], ["C", "4e", 0.2236, 0.6863, 0.8489], ["C", "4e", 0.287, 0.6533, 0.0721], ["C", "4e", 0.3892, 0.1541, 0.4241], ["C", "4e", 0.4413, 0.1924, 0.8186], ["C", "4e", 0.4983, 0.1585, 0.0342], ["N", "4e", 0.0475, 0.6062, 0.4344], ["N", "4e", 0.1234, 0.6494, 0.7477], ["N", "4e", 0.2237, 0.6005, 0.1099], ["N", "4e", 0.2534, 0.0998, 0.3863], ["N", "4e", 0.3456, 0.1502, 0.721], ["N", "4e", 0.4277, 0.1003, 0.062]], "relaxed_in": "r²SCAN", "before_relaxation": {"source": "a measured one from the Crystallography Open Database", "space_group": "Pbcn", "cell": {"a": 10.399, "b": 8.381, "c": 13.422}, "sites": [["K", "4c", 0, 0.1265, 0.25], ["K", "8d", 0.2302, 0.1259, 0.5013], ["Fe", "4c", 0, 0.6232, 0.25], ["C", "8d", 0.0525, 0.2128, 0.8431], ["C", "8d", 0.0544, 0.4628, 0.3448], ["C", "8d", 0.1686, 0.3762, 0.689], ["N", "8d", 0.0832, 0.1143, 0.8973], ["N", "8d", 0.0877, 0.3643, 0.3992], ["N", "8d", 0.2331, 0.1202, 0.151]]}}, "notes_on_the_results": {"notes": ["DFT reaches this structure both by itself and after a learned potential has taken the relaxation's first steps. No distortion of lower symmetry was looked for, except any that an order of spins or orbitals brings, so the crystal may be unstable against one.", "The lowest orders that were compared lie within 1 meV per magnetic atom of each other, so in this method the crystal would order only below about 10 K, if at all, unless other pairs of spins couple more strongly.", "The crystal's relaxation began in space group Pbcn with 64 atoms in the primitive cell, and didn't keep that symmetry.", "The formation energy is relative to bcc K, ferromagnetic bcc Fe, graphite and N₂ molecules.", "Another structure of this formula, a measured one (COD 1529926) in space group Pbcn, lies 1 meV per atom above the crystal, which counts as a tie, and has nearly the same volume.", "The magnetic order is undecided, since the lowest states are too close to rank with confidence.", "The gap depends on the order: in r²SCAN and on the same k-points, another state, with a net moment of 1.0 μB per formula unit, has a gap that is 0.08 eV narrower.", "The band gap is direct, at the zone-boundary point k = (0.5, 0, −0.5). The valence bands are as high at the zone-boundary point k = (0.5, 0.5, 0), to within 0.01 eV. The conduction bands are as low at the zone-boundary point k = (0, 0, 0.5), to within 0.01 eV. Here k is in the reciprocal axes of the conventional cell.", "Without a U, the gap in r²SCAN of a compound with moments on an open d shell can be several times too narrow."]}, "run_times": {"relaxation_and_ground_state": ["The learned potential PET-OMat, first guess at the structure, which DFT may not use (64 atoms): 12 s on 4 vCPUs (AMD EPYC).", "r²SCAN single point, 4 runs (64 atoms, spin-polarised): from 56 s (12 k-points) to 3.5 min (54 k-points) on 4 vCPUs (Intel Xeon), summing to 8.2 min.", "r²SCAN single point, 2 runs (64 atoms, 64 k-points, spin-polarised): 52 to 55 s each on 16 vCPUs.", "r²SCAN relaxation (64 atoms, 24 k-points, spin-polarised, 6 steps): 1.7 min on 16 vCPUs (Intel Xeon).", "r²SCAN relaxation (64 atoms, 12 k-points, spin-polarised, 4 steps): 5 s on one H100 GPU.", "r²SCAN single point, 20 runs: from 19 s (64 atoms, 24 k-points, light settings) to 6.0 min (128 atoms, 3×3×3 k-mesh, spin-polarised) on 16 vCPUs (Intel Xeon), summing to 42 min.", "r²SCAN relaxation (128 atoms, 16 k-points, spin-polarised, 16 steps): 7.7 min on 16 vCPUs (Intel Xeon).", "r²SCAN single point with band energies, 2 runs (64 atoms, 36 k-points, spin-polarised): 3.9 min (bands at 36 k-points) and 4.0 min (bands at 31 k-points) on 16 vCPUs (Intel Xeon).", "Together these used 17 vCPU-hours and 5 s of an H100."]}}